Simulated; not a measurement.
{"formula": "Ba5Y8Mn4O21", "space_group": "I4/m", "property": "phonon spectrum", "method": {"name": "harmonic phonons by finite displacements in r²SCAN+U", "program": "The DFT code for the forces and phonopy 4.13 for the interpolation, with our own scripts for the force constants and sums", "known_error": "In our tests of r²SCAN on magnetic insulators, mostly with a U, the highest optical frequency at Γ, without any longitudinal shift, was typically 1% from the measured one and at worst 35% (17 crystals), and the entropy, which lacks the spins' part, up to 22% too low (4)."}, "notes": ["The force constants are from frozen waves at 8 distinct wavevectors, on a superlattice that is at least 11 Å across.", "Its magnetic state has less symmetry than its space group, as has any distortion that comes with it, which can split modes, and where it makes two kinds of one named point, the softer is listed.", "The LO–TO splitting is from Born charges and ε∞ found by perturbation theory with PBEsol+U, on the crystal as relaxed in PBEsol+U, with a U of 3.9 eV on Mn, so the longitudinal modes and the highest frequency are less sure than the rest.", "The optical frequencies at Γ are without the shift of the longitudinal modes.", "The sums over the modes are given whether or not the crystal survives to each temperature, and leave out anharmonicity, thermal expansion and the spins' part.", "An instability between the calculated wavevectors could be missed, as could a weak one to a uniform strain.", "The Debye temperature is that of a Debye spectrum with the same mean frequency, and can lie far from the usual one, which rests on the sound waves.", "The dispersion's lines are in the reciprocal axes of the conventional cell, and run from Γ up to the wave that doubles the primitive cell. A point with * is interpolated, which is least sure for the lowest branches, and can make a real mode imaginary. At ζ = 0 the longitudinal modes have their shift for that direction. The moments make some equivalent directions unlike. Each line is only one of those, and its indices don't say which. Only the lowest and the highest modes are listed, and … stands for the rest.", "Wavevectors q are in the reciprocal axes of the conventional cell. After ≡ comes the shortest equivalent one.", "The remaining notes are on the crystal's structure and ground state.", "In our tests on oxides of divalent Mn or Ni, the gap in r²SCAN with a U was mostly too narrow, by up to 1.8 eV.", "r²SCAN+U can choose the wrong magnetic order, or give one to a crystal that really has none."], "caution": "The crystal's structure or ground state is in some doubt; see the notes after the results.", "values": {"has_imaginary_modes": false, "highest_frequency_cm-1": 614, "optical_frequencies_at_gamma_cm-1": [69, 78, 78, 81, 81, 81, 85, 86, 89, 92, 92, 95, 98, 98, 105, 118, 118, 120, 121, 135, 137, 137, 137, 140, 154, 155, 155, 160, 165, 166, 167, 167, 169, 173, 173, 175, 190, 193, 201, 202, 203, 203, 203, 203, 217, 218, 220, 220, 225, 225, 228, 232, 236, 240, 254, 254, 260, 260, 264, 265, 268, 282, 283, 283, 283, 288, 288, 299, 300, 300, 301, 302, 304, 325, 325, 333, 333, 337, 337, 345, 355, 361, 382, 385, 385, 393, 395, 395, 421, 421, 439, 441, 445, 454, 454, 460, 461, 468, 478, 478, 491, 500, 500, 550, 562, 568, 568, 579, 596, 603, 603], "highest_longitudinal_frequency_at_gamma_cm-1": 605, "frequencies_at_zone_boundary_cm-1": {"q = (1/2, 1/2, 0)": [43, 49, 51, 58, 74, 75, 79, 84, 88, 88, 89, 92, 93, 94, 98, 102, 102, 106, 109, 116, 116, 120, 122, 131, 135, 139, 144, 146, 152, 154, 157, 157, 161, 167, 169, 170, 177, 180, 182, 186, 187, 192, 194, 203, 206, 206, 213, 216, 222, 223, 226, 230, 232, 232, 234, 236, 242, 248, 254, 261, 264, 267, 269, 270, 271, 280, 280, 287, 288, 290, 296, 298, 301, 302, 309, 315, 329, 333, 333, 338, 343, 354, 360, 366, 371, 375, 382, 389, 398, 399, 405, 429, 430, 440, 441, 443, 450, 461, 462, 473, 478, 478, 484, 496, 519, 522, 556, 563, 568, 575, 589, 594, 605, 607], "q = (0, 0, 1) ≡ (1, 0, 0)": [60, 60, 62, 62, 62, 63, 68, 70, 86, 88, 88, 89, 96, 97, 97, 98, 98, 102, 118, 124, 125, 125, 126, 129, 135, 144, 145, 145, 151, 151, 154, 160, 167, 167, 167, 172, 180, 180, 181, 183, 191, 191, 194, 201, 201, 201, 210, 210, 214, 222, 223, 228, 232, 232, 234, 234, 237, 245, 259, 259, 265, 270, 270, 274, 275, 275, 283, 286, 288, 288, 296, 296, 296, 309, 314, 320, 333, 334, 340, 340, 342, 342, 364, 364, 364, 369, 383, 393, 404, 404, 410, 417, 435, 438, 438, 440, 440, 462, 462, 466, 477, 478, 498, 502, 519, 519, 552, 572, 572, 572, 593, 594, 594, 614], "q = (1/2, 0, 1/2)": [65, 66, 74, 74, 77, 81, 82, 83, 84, 85, 90, 94, 102, 104, 105, 107, 108, 114, 118, 125, 129, 135, 143, 145, 149, 150, 157, 160, 162, 163, 169, 169, 171, 174, 182, 185, 187, 189, 192, 197, 197, 203, 207, 210, 216, 217, 223, 223, 224, 224, 228, 229, 235, 240, 242, 248, 253, 256, 261, 264, 267, 272, 272, 276, 281, 285, 286, 295, 298, 301, 302, 316, 322, 329, 338, 343, 344, 349, 352, 361, 368, 375, 379, 380, 390, 391, 393, 397, 398, 399, 402, 405, 421, 425, 443, 445, 446, 451, 469, 470, 479, 479, 496, 521, 528, 532, 536, 556, 556, 561, 564, 572, 578, 592]}, "dispersion_cm-1": {"(ζ, 0, 0)": {"ζ = 0": [0, 0, 0, 69, 78, 78, 81, 81, 84, 85, 86, 89, 92, 93, 95, 98, 102, 105, "…", 579, 585, 596, 603, 605], "ζ = 1/2*": [34, 35, 67, 68, 69, 70, 72, 83, 84, 84, 90, 91, 93, 93, 95, "…", 573, 591, 594, 600, 610], "ζ = 1": [60, 60, 62, 62, 62, 63, 69, 70, 86, 88, 88, 89, 96, 97, 97, 98, 98, 102, 118, 124, "…", 572, 572, 572, 593, 594, 594, 614]}, "(ζ, ζ, 0)": {"ζ = 0": [0, 0, 0, 69, 78, 78, 81, 81, 84, 85, 86, 89, 92, 93, 95, 98, 102, 105, "…", 579, 585, 596, 603, 605], "ζ = 1/4*": [24, 29, 48, 66, 68, 76, 78, 84, 84, 86, 88, 91, 93, 95, 96, "…", 575, 589, 595, 605, 606], "ζ = 1/2": [43, 49, 51, 58, 74, 75, 79, 84, 88, 88, 89, 92, 93, 94, 98, "…", 575, 589, 594, 605, 607]}, "(0, 0, ζ)": {"ζ = 0": [0, 0, 0, 69, 78, 78, 81, 81, 83, 85, 86, 89, 92, 92, 95, 98, 98, 111, 118, 118, 120, 123, "…", 564, 568, 568, 579, 596, 603, 603], "ζ = 1/2*": [65, 65, 72, 76, 76, 78, 82, 83, 83, 83, 93, 93, 103, 106, 106, 106, 106, 113, 116, 130, 130, 131, "…", 557, 557, 560, 560, 575, 575, 594], "ζ = 1": [60, 60, 62, 62, 62, 63, 68, 70, 86, 88, 88, 89, 96, 97, 97, 98, 98, 102, 118, 124, "…", 572, 572, 572, 593, 594, 594, 614]}}, "density_of_states": {"bin_width_cm-1": 40, "percent_of_modes": [0, 5, 11, 9, 11, 11, 8, 8, 6, 7, 5, 6, 3, 3, 5, 1]}, "mean_frequency_cm-1": 275, "mean_frequency_by_element_cm-1": {"Ba": 98, "Y": 195, "Mn": 226, "O": 357}, "debye_temperature_of_the_mean_frequency_K": 528, "widest_gap_cm-1": 0, "zero_point_energy_meV_per_atom": 51.1, "vibrational_free_energy_meV_per_atom": {"50 K": 51, "100 K": 49, "200 K": 37, "298 K": 16, "600 K": -87, "1000 K": -280}, "vibrational_entropy_J_per_K_mol_atoms": {"50 K": 1.8, "100 K": 6.5, "200 K": 16.3, "298 K": 24.2, "600 K": 40.0, "1000 K": 52.4}, "isochoric_heat_capacity_J_per_K_mol_atoms": {"50 K": 4.0, "100 K": 10.3, "200 K": 17.9, "298 K": 21.1, "600 K": 23.8, "1000 K": 24.5}, "isochoric_specific_heat_at_298_K_J_per_g_K": 0.41, "mean_on_site_force_constant_N_per_m": {"Ba": 94, "Y": 236, "Mn": 196, "O": 136}, "rms_displacement_along_one_axis_at_298_K_Å": {"Ba": 0.087, "Y": 0.065, "Mn": 0.072, "O": 0.088}, "rms_displacement_along_one_axis_at_0_K_Å": {"Ba": 0.038, "Y": 0.034, "Mn": 0.041, "O": 0.06}, "rms_displacement_by_axis_at_298_K_Å": {"Ba": {"c": 0.085, "perpendicular to c": 0.088}, "Y": {"c": 0.064, "perpendicular to c": 0.065}, "Mn": {"c": 0.07, "perpendicular to c": 0.073}, "O": {"c": 0.087, "perpendicular to c": 0.089}}}, "structure": {"cell": {"a": 13.876, "c": 5.751}, "sites": [["Ba", "2a", 0, 0, 0], ["Ba", "8h", 0.139, 0.4657, 0], ["Y", "8h", 0.1696, 0.7519, 0], ["Y", "8h", 0.3582, 0.5889, 0], ["Mn", "8h", 0.0402, 0.2492, 0], ["O", "2b", 0, 0, 0.5], ["O", "8h", 0.038, 0.6269, 0], ["O", "16i", 0.0485, 0.8222, 0.2511], ["O", "16i", 0.1489, 0.2574, 0.2507]], "relaxed_in": "r²SCAN+U (U = 1.7 eV on Mn)", "starting_structure": "a calculated one from the Materials Project"}, "ground_state": {"method": "r²SCAN+U", "program": "dft", "energy_above_hull_meV_per_atom": 0, "magnetic_order": "antiferromagnetic"}, "notes_on_the_results": {"notes": ["The zone's boundary is listed only where a wave doubles the cell. The softest mode there has 41% of its kinetic energy on Y, 28% on Ba, 19% on O and 12% on Mn, and moves the atoms mostly along c.", "The spectrum has no gap wider than 6 cm⁻¹.", "The forces are those of its calculated antiferromagnetic order at 0 K.", "The remaining notes are on the crystal's structure and ground state.", "In rougher runs, whose k-points may differ, another magnetic order lies only 2.0 meV per Mn above the one that is given, and has a gap in r²SCAN+U that is about 0.3 eV narrower."]}, "run_times": {"this_property": ["r²SCAN+U single point, 529 runs (spin-polarised): from 93 s (76 atoms, 24 k-points) to 14 min (152 atoms, 12 k-points) on 16 vCPUs, summing to 38 h.", "PBEsol+U single point, 2 runs (76 atoms, spin-polarised): 55 s (12 k-points) and 1.8 min (48 k-points) on 16 vCPUs (AMD EPYC).", "PBEsol+U relaxation (76 atoms, 12 k-points, spin-polarised, 6 steps): 73 s on 16 vCPUs (AMD EPYC).", "PBEsol+U single point with band energies, 2 runs (76 atoms, 48 k-points, spin-polarised): 4.0 min (bands at 41 k-points) and 5.2 min (bands at 53 k-points) on 16 vCPUs (AMD EPYC).", "PBEsol+U DFPT permittivity and Born charges with their ground state (76 atoms, 18 k-points, further k-points of its own for the field's response, spin-polarised): 9.4 min on 16 vCPUs (AMD EPYC).", "phonopy, phonon spectrum and thermal properties from given force constants (38 atoms): 19 s on 4 vCPUs (AMD EPYC).", "phonopy, phonon density of states from given force constants (38 atoms): 8 s on 4 vCPUs (AMD EPYC).", "phonopy, phonon dispersion from given force constants (38 atoms): 3 s on 4 vCPUs (AMD EPYC).", "Together these used 613 vCPU-hours."]}}